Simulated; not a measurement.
{"formula": "Nb2O5", "space_group": "P1", "property": "point defect", "of": {"defect": "C on O's site", "site": ["O", "1a", 0.4386, 0.3228, 0.5587]}, "method": {"name": "r²SCAN supercell at one k-point, searched from several starting structures in PBEsol, relaxed in VASP, given its energies by single points in our DFT code, corrected for its size, and set against HSE06's band edges", "program": "VASP 6.6.1 for the supercells' structures, with our DFT code for their energies, our DFT code for the band edges and the permittivity, and pydefect 0.10.1 for the correction", "known_error": "Twenty-four acceptors' levels were 0.26 eV from measured ones on average, and mostly too deep; formation energies were 0.5 eV off for Schottky and Frenkel pairs, nearly all in halides, and a like calculation of neutral oxygen vacancies was 0.8 eV off. All those tests but the oxygen vacancies' had VASP's energies for the supercells, and not our DFT code's. The cells weren't relaxed again in our DFT code, which would usually change the energies only slightly. A capture's relaxation and emission peak are more sensitive to that."}, "notes": ["Charges from +2 to −2 were calculated, in a supercell of 168 atoms whose images lie 11.4 Å apart. There, at one mean-value k-point, away from Γ, VASP relaxed 17 defect structures with PBEsol, and then, with r²SCAN, the best at each charge that the defect held. A relaxation stops, often at its first step in the second functional, once it is predicted to gain under 4 meV more in the first or 8 meV in the second, and that gain is counted. One that runs out of steps may have up to 50 meV left. The size correction (after Kumagai and Oba) uses a static permittivity of 25 to 42 by axis. Of three sites it is on the one that is lowest at a charge of −2, by 1.61 and 1.66 eV in PBEsol. Its other charges were started only there, and on another site its levels may differ. Of the 40 sites that O has, only three were calculated.", "O₂ is taken as no richer than at 1000 K and 1 bar, and all else is at 0 K.", "Its structure at a charge of 0 isn't described here, and may differ by bonds that are broken or made. Only the nearest neighbours are listed, so longer bonds may be left out. In such a compound of Nb, HSE06's gap may be too wide as well as too narrow, and the levels' depths err with it. The edges' error also passes into the formation energies of charged states, and of those with a shallow or localised carrier.", "The remaining notes are on the crystal's structure and ground state.", "The gap in r²SCAN is typically 20 to 30% too narrow, by our tests."], "caution": "Some of these results are doubtful; see the notes after them.", "structure": {"cell": {"a": 3.809, "b": 14.487, "c": 15.202, "alpha": 104.89, "beta": 97.24, "gamma": 97.51}, "sites": [["Nb", "1a", 0, 0, 0], ["Nb", "1a", 0.008, 0.8072, 0.262], ["Nb", "1a", 0.0754, 0.6235, 0.5349], ["Nb", "1a", 0.1689, 0.0757, 0.2613], ["Nb", "1a", 0.2097, 0.8895, 0.5351], ["Nb", "1a", 0.3432, 0.1587, 0.5313], ["Nb", "1a", 0.423, 0.1159, 0.7341], ["Nb", "1a", 0.5553, 0.3851, 0.7303], ["Nb", "1a", 0.6019, 0.1988, 0.0042], ["Nb", "1a", 0.688, 0.651, 0.7304], ["Nb", "1a", 0.7101, 0.4674, 0.0036], ["Nb", "1a", 0.768, 0.2745, 0.2655], ["Nb", "1a", 0.8255, 0.9214, 0.733], ["Nb", "1a", 0.8357, 0.7285, -0.0005], ["Nb", "1a", 0.928, 0.5461, 0.266], ["Nb", "1a", 0.9405, 0.3532, 0.5325], ["O", "1a", 0.0117, 0.481, 0.5476], ["O", "1a", 0.0267, 0.3696, 0.6881], ["O", "1a", 0.0755, 0.1592, 0.9925], ["O", "1a", 0.0913, 0.0523, 0.1314], ["O", "1a", 0.1092, 0.9524, 0.2643], ["O", "1a", 0.1387, 0.871, 0.4155], ["O", "1a", 0.1511, 0.7612, 0.5462], ["O", "1a", 0.1703, 0.6519, 0.6942], ["O", "1a", 0.2131, 0.4517, 0.9858], ["O", "1a", 0.2555, 0.2392, 0.2746], ["O", "1a", 0.2619, 0.1178, 0.4089], ["O", "1a", 0.3082, 0.0476, 0.5731], ["O", "1a", 0.3274, 0.9517, 0.7067], ["O", "1a", 0.3563, 0.7397, 0.9881], ["O", "1a", 0.4061, 0.5345, 0.2771], ["O", "1a", 0.4386, 0.3228, 0.5587], ["O", "1a", 0.4579, 0.227, 0.6925], ["O", "1a", 0.5049, 0.1567, 0.8565], ["O", "1a", 0.5127, 0.0353, 0.9908], ["O", "1a", 0.5456, 0.8228, 0.2799], ["O", "1a", 0.5936, 0.6226, 0.571], ["O", "1a", 0.614, 0.5133, 0.7192], ["O", "1a", 0.6228, 0.4037, 0.85], ["O", "1a", 0.6622, 0.3221, 1.0011], ["O", "1a", 0.677, 0.2222, 0.134], ["O", "1a", 0.6936, 0.1153, 0.273], ["O", "1a", 0.7388, 0.905, 0.5773], ["O", "1a", 0.7534, 0.7935, 0.7177], ["O", "1a", 0.7692, 0.695, 0.8523], ["O", "1a", 0.7851, 0.5934, 0.9846], ["O", "1a", 0.8139, 0.5069, 0.1333], ["O", "1a", 0.8325, 0.3995, 0.2702], ["O", "1a", 0.8555, 0.3051, 0.4093], ["O", "1a", 0.869, 0.1975, 0.5442], ["O", "1a", 0.8972, 0.0771, 0.7213], ["O", "1a", 0.9118, 0.9694, 0.8561], ["O", "1a", 0.9329, 0.8749, 0.9952], ["O", "1a", 0.9397, 0.7677, 0.1322], ["O", "1a", 0.9814, 0.6812, 0.2809], ["O", "1a", 0.9927, 0.5796, 0.4129]], "relaxed_in": "r²SCAN", "starting_structure": "a calculated one from the Materials Project"}, "values": {"host_band_gap_eV": 3.05, "stable_charges": null, "transition_levels": [{"charges": "+2/+1", "above_valence_band_eV": 1.33, "below_conduction_band_eV": 1.72}, {"charges": "+1/0", "above_valence_band_eV": null, "below_conduction_band_eV": null}, {"charges": "0/-1", "above_valence_band_eV": null, "below_conduction_band_eV": null}, {"charges": "-1/-2", "above_valence_band_eV": 1.76, "below_conduction_band_eV": 1.29}], "formation_energy_with_fermi_level_at_valence_band_top_eV": {"+2": 2.96, "+1": 4.29, "0": null, "-1": 7.01, "-2": 8.77}, "formation_energy_with_fermi_level_in_mid_gap_eV": null, "growth_for_these_energies": {"favours_the_defect": "most", "chemical_potentials_from_elements_at_0_K_eV": {"C": 0.0, "O": -3.02}, "in_equilibrium_with": ["elemental C", "solid Nb₁₂O₂₉ from the Materials Project"]}, "unpaired_electrons": {"+2": 0, "+1": 1, "0": 0, "-1": 1, "-2": 0}, "capture_of_a_carrier": {"charge_before": 2, "captures": "electron", "zero_phonon_line_eV": 1.72, "relaxation_energy_eV": 1.21, "mean_phonon_energy_meV": 71, "huang_rhys_factor": 17.0, "classical_barrier_to_nonradiative_capture_eV": 0.05, "emission_peak_if_radiative_eV": null, "emission_width_at_300_K_eV": null}}, "ground_state": {"method": "r²SCAN", "program": "our DFT code", "energy_above_hull_meV_per_atom": 0, "magnetic_order": "none"}, "notes_on_the_results": {"notes": ["Aligned by the mean electrostatic potential, HSE06's valence-band top lies 0.64 eV below r²SCAN's, and its conduction-band bottom 0.26 eV above r²SCAN's, whose gap is 2.15 eV with the supercell's settings. Unless it is said below, a deep level stays put while those edges move, so its depth changes by that edge's shift.", "The formation energies and levels are from single points in our DFT code with r²SCAN, at the same k-point, on the structures that VASP relaxed: the perfect cell's and the defect's at charges of +2, +1, 0, −1 and −2, and also as the trapped hole distorts it. The elements' energies are our DFT code's too, as the chemical potentials are. The structures, the spins, the orbitals that decide which states count and the relaxation that follows a capture are VASP's. So are r²SCAN's own gap and band edges above.", "At a charge of −2, it has 4 Nb at 1.99 to 2.40 Å, where O had 4 Nb at 2.02 to 2.49 Å. At a charge of −1, with one unpaired electron and 48% of the atoms' spin on one C, it has 3 Nb at 2.05 to 2.21 Å, where O had 3 Nb at 2.02 to 2.28 Å. At a charge of +1, with one unpaired electron and 48% of the atoms' spin on one C, it has 1 O at 1.40 Å and 2 Nb at 2.10 to 2.26 Å, where O had 3 Nb at 2.02 to 2.28 Å (of which 1 Nb is now 2.26 Å away), and lies 0.6 Å off the site. At a charge of +2, it has 1 O at 1.31 Å and 2 Nb at 2.10 to 2.27 Å, where O had 3 Nb at 2.02 to 2.28 Å (of which 1 Nb is now 2.57 Å away), and lies 0.9 Å off the site.", "At a charge of +2 the defect can capture an electron from the conduction-band bottom, which frees 1.72 eV. The atoms then move, and give 1.21 eV to phonons, so the emission peaks at 0.51 eV. Of that relaxation, 0.27 eV is the correction for the cell's size, mostly for the ions' polarisation beyond it. The motion and its forces are only those within the cell. By the forces that set off that motion, the phonons' mean energy is 71 meV, and so the Huang–Rhys factor is 17. That makes the band 0.69 eV wide at half its height in the cold, and 0.74 eV at 300 K. The two states' parabolas cross 0.05 eV up, which is the classical barrier to capture without light. Any error in HSE06's gap passes into these energies. Stiff modes rule the phonons' mean energy, so the Huang–Rhys factor is a lower bound. By these energies so much of what the capture frees goes to phonons that it would hardly give light, so its peak and width are only for information. In our tests in GaN, this method's emission peaks were 0.15 to 0.9 eV too low.", "The closed shell at a charge of 0 came out unstable beside a stable open one, from whose structure it wasn't started. So a lower form or spin of it may have been missed, and its energy and levels aren't settled. That charge may be the lowest in mid-gap, so the energy there isn't settled.", "These numbers aren't settled, and are only for information. The charges that came out stable are +2, +1, −1 and −2. With the Fermi level at the valence-band top, the formation energy came out at 6.19 eV at a charge of 0. Counted from the valence-band top, the runs put the level (+1/−1) at 1.36 eV. In mid-gap the formation energy came out at 5.49 eV.", "Another form of this crystal is 4 meV per atom lower, so this one may be unstable to a distortion that this supercell can't hold."]}, "run_times": {"this_property": ["Our DFT code, r²SCAN single point, 2 runs (56 atoms): 33 s (16 k-points) and 87 s (56 k-points) on 16 vCPUs (Intel Xeon).", "Our DFT code, HSE06 single point with band energies (56 atoms, 10 k-points, bands at 3 k-points): 11 min on 32 vCPUs (Intel Xeon).", "Our DFT code, r²SCAN single point with band energies (56 atoms, 24 k-points, bands at 4 k-points): 13 s on 16 vCPUs (AMD EPYC).", "Our DFT code, r²SCAN DFPT Γ-point phonons, permittivity and Born charges with their ground state (56 atoms, 24 k-points, further k-points of its own for the field's response): 20 min on 16 vCPUs (AMD EPYC).", "pydefect, finite-size charge corrections, 30 runs: 2 to 14 s each on 4 vCPUs, summing to 2.4 min.", "Our DFT code, r²SCAN single point, 7 runs (168 atoms, 1 k-point): from 63 s to 8.1 min (spin-polarised, charged cell) on 4 vCPUs (Intel Xeon), summing to 33 min.", "Our DFT code, r²SCAN single point with band energies (56 atoms, 24 k-points, bands at 13 k-points): 4.7 min on 4 vCPUs (Intel Xeon).", "Its runs, timed or not, include those on the perfect crystal, and any on an element, but not those behind its hull of competing phases."]}}